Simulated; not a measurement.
{"formula": "Mg4P6N12S", "space_group": "I-43m", "property": "lattice thermal conductivity", "of": {"temperature_K": 600}, "method": {"name": "the phonons' Boltzmann equation with three-phonon, four-phonon and isotope scattering, and wave-like tunnelling between branches, on forces from r²SCAN", "program": "The DFT code, phono3py 4.13 and FourPhonon 1.3, with our own scripts for the force constants and the isotopes' scattering", "known_error": "In our test of r²SCAN near 300 K on 44 crystals that are bonded in three dimensions, it lay typically 13% above single crystals' measured values and 50% above polycrystals', and one in ten was off by a factor of 2. Our tests used an earlier version of our scripts."}, "notes": ["The crystal is taken as perfectly ordered, and any mixing of its elements on one kind of site, as in a solid solution, would usually lower the conductivity, and greatly if their masses differ widely.", "The conductivity is a mean over directions, for the perfect lattice as it is at 0 K, whether or not that survives to this temperature.", "The force constants were fitted to the forces in 48 randomly displaced supercells, with Born charges found by perturbation theory with r²SCAN.", "The strongest bonds set the cubic forces' share, which says little of a loosely held atom.", "The carriers' medians are weighted by the heat that each mode carries, and that of the free path needn't be the product of the other two. These medians follow whichever modes still carry the heat, so more scattering can raise them.", "Branches are counted from the lowest at each wavevector.", "The phonons' mesh has 343 wavevectors, and a listed mode's share of the heat is that of all its equivalent wavevectors together. The modes nearest Γ also stand for the longer waves that the mesh misses, so their shares, and those of the lowest frequencies, depend on the mesh.", "Tunnelling between branches is in the conductivity, and is left out of the shares of the heat and of the medians.", "The grains' walls are taken to scatter every phonon.", "Wavevectors q are in the reciprocal axes of the conventional cell.", "The remaining notes are on the crystal's structure and ground state.", "The gap in r²SCAN is typically 20 to 30% too narrow, by our tests."], "structure": {"cell": {"a": 8.285}, "sites": [["Mg", "8c", 0.1713, 0.1713, 0.1713], ["P", "12d", 0.25, 0.5, 0], ["N", "24g", 0.1428, 0.1428, 0.4173], ["S", "2a", 0, 0, 0]], "relaxed_in": "r²SCAN", "starting_structure": "a measured one from the Crystallography Open Database"}, "values": {"conductivity_W_per_m_K": 18, "isotopically_pure_conductivity_W_per_m_K": 18, "conductivity_in_100_nm_grains_W_per_m_K": 8.5, "frequency_below_which_heat_is_carried_in_100_nm_grains_cm-1": {"50%": 121, "90%": 328}, "percent_of_heat_by_the_lowest_three_branches_in_100_nm_grains": 68, "lattice_thermal_diffusivity_mm2_per_s": 6.5, "isochoric_heat_capacity_MJ_per_m3_K": 2.8, "heat_carriers": {"median_free_path_nm": null, "median_speed_km_per_s": 4.7, "median_lifetime_ps": null, "percent_of_heat_capacity_that_carries_half_the_heat": null}, "frequency_below_which_heat_is_carried_cm-1": {"50%": 76, "90%": 199}, "percent_of_heat_by_frequency_cm-1": {"0 to 50": 26, "50 to 100": 40, "100 to 150": 17, "150 to 200": 8, "200 to 250": 2, "250 to 300": 2, "300 to 350": 1, "over 350": 4}, "percent_of_heat_by_branch": {"1": 33, "2": 32, "3": 20, "4": 1, "5": 1, "6": 1, "7 to 69": 13}, "modes_that_carry_the_most_heat": [{"branch": 2, "at": "q = (1/7, 1/7, 0)", "equivalent_wavevectors": 12, "frequency_cm-1": 47, "speed_km_per_s": 5.6, "lifetime_ps": null, "percent_of_heat": null}, {"branch": 1, "at": "q = (1/7, 1/7, 0)", "equivalent_wavevectors": 12, "frequency_cm-1": 37, "speed_km_per_s": 4.5, "lifetime_ps": null, "percent_of_heat": null}, {"branch": 3, "at": "q = (1/7, 1/7, 0)", "equivalent_wavevectors": 12, "frequency_cm-1": 78, "speed_km_per_s": 9.5, "lifetime_ps": null, "percent_of_heat": null}, {"branch": 1, "at": "q = (2/7, 1/7, 1/7)", "equivalent_wavevectors": 24, "frequency_cm-1": 68, "speed_km_per_s": 4.7, "lifetime_ps": null, "percent_of_heat": null}, {"branch": 2, "at": "q = (2/7, 1/7, 1/7)", "equivalent_wavevectors": 24, "frequency_cm-1": 74, "speed_km_per_s": 5.1, "lifetime_ps": null, "percent_of_heat": null}, {"branch": 3, "at": "q = (2/7, 1/7, 1/7)", "equivalent_wavevectors": 24, "frequency_cm-1": 133, "speed_km_per_s": 8.5, "lifetime_ps": null, "percent_of_heat": null}, {"branch": 1, "at": "q = (3/7, 2/7, 1/7)", "equivalent_wavevectors": 48, "frequency_cm-1": 98, "speed_km_per_s": 3.9, "lifetime_ps": null, "percent_of_heat": null}, {"branch": 1, "at": "q = (3/7, 1/7, 0)", "equivalent_wavevectors": 24, "frequency_cm-1": 93, "speed_km_per_s": 5.0, "lifetime_ps": null, "percent_of_heat": null}], "heat_capacity_weighted_anharmonic_linewidth_percent_of_frequency": 1.3, "cubic_forces_at_classical_thermal_displacements_percent_of_harmonic": 16, "four_phonon_percent_of_heat_carrying_phonons_scattering": 6, "tunnelling_percent_of_conductivity": 4}, "ground_state": {"method": "r²SCAN", "program": "dft", "energy_above_hull_meV_per_atom": 0, "magnetic_order": "none"}, "notes_on_the_results": {"notes": ["The isotopes' scattering is by Tamura's formula, with each atom's density of modes from our own sum over 14,492 wavevectors, in place of phono3py's widths. The Boltzmann equation's time includes two further solutions that were made as checks.", "The conductivity may not be converged, since the mesh of phonons has only 343 wavevectors.", "In a piezoelectric crystal single modes' lifetimes are sensitive to the dynamical quadrupoles, which are left out. So the listed modes have no lifetimes or shares of the heat, and only the speed is given for the carriers.", "The conductivity would be 6% higher without four-phonon scattering, and unchanged in the relaxation-time approximation.", "Our own correction for the longest sound waves, which phono3py's mesh samples poorly, gives 19% of the conductivity.", "Tunnelling isn't calculated again for the mean values without four-phonon scattering, with one isotope of each element and in grains, but is held at 0.75 W/(m K).", "By the fitted force constants, the lowest optical mode at Γ is 174 cm⁻¹, with 38% of its kinetic energy on N, 38% on Mg and 25% on P; and the lowest mode of the waves that double the cell, at N, is 113 cm⁻¹, moving the atoms mostly across the wavevector, with 42% of its kinetic energy on P, 35% on N and 23% on Mg.", "A separate calculation of its harmonic spectrum, by frozen waves, found no imaginary mode at its own wavevectors."]}, "run_times": {"this_property": ["Drawing of randomly displaced supercells: 2 s on 4 vCPUs (Intel Xeon).", "r²SCAN single point, 32 runs: from 6 s (115 atoms, 2 k-points) to 29 s (115 atoms, 9 k-points) on 16 vCPUs (AMD EPYC), summing to 6.0 min.", "r²SCAN single point, 20 runs: from 9 s (69 atoms, 2 k-points) to 23 s (92 atoms, 2 k-points) on 4 vCPUs (AMD EPYC), summing to 5.3 min.", "r²SCAN DFPT permittivity and Born charges with their ground state (23 atoms, 32 k-points, further k-points of its own for the field's response): 8 s on 16 vCPUs (AMD EPYC).", "phono3py and FourPhonon, phonon Boltzmann transport with three-phonon scattering and randomly sampled four-phonon processes, after a fit of force constants to given forces (23 atoms, 343 three-phonon q-points): 4.8 min on 16 vCPUs (AMD EPYC).", "Together these used 3.3 vCPU-hours."]}}